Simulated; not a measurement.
{"formula": "Mg2CoSn2", "space_group": "P2_1/m", "property": "plasma frequency and Fermi velocity", "method": {"name": "r²SCAN", "program": "The DFT code and BoltzTraP2 26.3.1", "known_error": "In our tests on 28 metals, its plasma frequencies missed the measured ones by 13% in the median and were mostly too high, most of all in the magnets Fe and FeSn, at 1.7 and 2.6 times the measured."}, "notes": ["BoltzTraP2 interpolated the bands from 5798 irreducible k-points. The sums over the Fermi surface are at 300 K, without spin–orbit coupling. The plasma frequency is Drude's, unscreened. All electrons are taken to have one mean free path λ, which isn't calculated. Correlations that make electrons heavier are left out.", "These are the figures of the magnetic order that is given, and can change much with that order.", "The remaining notes are on the crystal's structure and ground state.", "r²SCAN puts the magnetic metals Cr, Fe and Co too low in energy beside many of their compounds, so one that has been made can seem unstable, most of all where that element is among its competing phases. r²SCAN puts grey tin, the reference for Sn, about 0.1 eV per atom too far below white tin, the metal (against the real difference in Mehl et al., arXiv:2010.07168). So a metal's formation energy can be about 0.1 eV too high for each Sn atom, as our fit to measured intermetallics also finds, with a wide scatter. That changes its energy above the hull only where elemental Sn is a competing phase."], "caution": "The crystal's structure or ground state is in some doubt; see the notes after the results.", "values": {"plasma_frequency_eV": 2.99, "rms_fermi_velocity_1e5_m_per_s": 4.1, "resistivity_times_mean_free_path_1e-16_ohm_m2": 24.3, "lowest_plasma_frequency_eV": 2.62, "highest_plasma_frequency_eV": 3.53, "resistivity_times_mean_free_path_along_best_axis_1e-16_ohm_m2": 18.5, "resistivity_times_mean_free_path_along_worst_axis_1e-16_ohm_m2": 29.4}, "structure": {"cell": {"a": 5.935, "b": 4.239, "c": 8.404, "beta": 95.86}, "sites": [["Mg", "2e", 0.1417, 0.25, 0.1275], ["Mg", "2e", 0.2511, 0.25, 0.6401], ["Co", "2e", 0.4775, 0.25, 0.3775], ["Sn", "2e", 0.6334, 0.25, 0.1049], ["Sn", "2e", 0.7576, 0.25, 0.6248]], "relaxed_in": "r²SCAN", "starting_structure": "a guess, made by putting other elements into a known structure and scaling its cell"}, "ground_state": {"method": "r²SCAN", "program": "dft", "energy_above_hull_meV_per_atom": 110, "magnetic_order": "antiferromagnetic"}, "notes_on_the_results": {"notes": ["The plasma frequency is 3.53 eV along b, 2.73 at 9° from [101] and 2.62 at 22° from a, with a root mean square of 2.99. On their own k-mesh, these sums have 0.43 states per eV and atom at the Fermi level.", "The resistivity times λ is 18.5 × 10⁻¹⁶ Ω m² along b, 28.5 at 16° from c and 29.4 at 16° from the normal to the bc plane, with a harmonic mean of 24.3.", "The remaining notes are on the crystal's structure and ground state.", "The crystal's relaxation began in space group C2/m with 10 atoms in the primitive cell, and didn't keep that symmetry.", "DFT often gives a metal weak moments that the real one lacks, so this one's may not be real.", "Against the structure on which the magnetic orders were first compared, the lowest one's relaxation strains the crystal by up to 27.2% and shifts atoms by up to 0.81 Å."]}, "run_times": {"this_property": ["r²SCAN single point with band energies, 23 runs (20 atoms, 240 k-points, spin-polarised): from 1.7 min (bands at 101 k-points) to 3.5 min (bands at 527 k-points) on 16 vCPUs (AMD EPYC), summing to 68 min.", "BoltzTraP2, band interpolation and Boltzmann transport, 4 runs (20 atoms, 18 bands): from 4 s (101 irreducible k-points) to 23 s (2,004 irreducible k-points) on 4 vCPUs (AMD EPYC), summing to 40 s.", "BoltzTraP2, band interpolation and Boltzmann transport (20 atoms, 18 bands, 5,798 irreducible k-points): 75 s on 32 vCPUs (AMD EPYC).", "Together these used 19 vCPU-hours."]}}